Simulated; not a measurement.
{"formula": "Ba2H2BrCl", "space_group": "P4mm", "property": "electric field gradients and quadrupole couplings", "method": {"name": "r²SCAN", "program": "dft", "known_error": "In our tests on 74 crystals, 83 quadrupole couplings of various elements lay typically 10% from the measured ones, and within 25% four times in five, though small ones can be far off."}, "notes": ["The gradients are for atoms at rest. Vzz is the tensor's principal value of largest size. A coupling is the size of eQVzz/h, for the isotope's tabulated quadrupole moment Q (Stone, IAEA, INDC(NDS)-0833, 2021). A site's number counts its element's sites in the structure's order.", "Our tests had no ²H.", "The remaining notes are on the crystal's structure and ground state.", "The gap in r²SCAN is typically 20 to 30% too narrow, by our tests."], "structure": {"cell": {"a": 4.477, "c": 7.334}, "sites": [["Ba", "1a", 0, 0, 0], ["Ba", "1b", 0.5, 0.5, 0.4], ["H", "2c", 0.5, 0, 0.2009], ["Br", "1a", 0, 0, 0.5479], ["Cl", "1b", 0.5, 0.5, 0.8599]], "relaxed_in": "r²SCAN", "starting_structure": "a calculated one from the Open Quantum Materials Database"}, "values": {"sites": {"Ba1": {"Vzz_1e21_V_per_m2": 0.76, "asymmetry": 0.0, "isotope": "137Ba", "quadrupole_coupling_size_MHz": 4.32, "highest_NQR_line_MHz": 2.16}, "Ba2": {"Vzz_1e21_V_per_m2": 2.47, "asymmetry": 0.0, "isotope": "137Ba", "quadrupole_coupling_size_MHz": 14.1, "highest_NQR_line_MHz": 7.04}, "H": {"Vzz_1e21_V_per_m2": -0.013, "asymmetry": 0.27, "isotope": "2H", "quadrupole_coupling_size_MHz": 0.0009, "highest_NQR_line_MHz": 0.0007}, "Br": {"Vzz_1e21_V_per_m2": -1.36, "asymmetry": 0.0, "isotope": "79Br", "quadrupole_coupling_size_MHz": 10.2, "highest_NQR_line_MHz": 5.08}, "Cl": {"Vzz_1e21_V_per_m2": -0.77, "asymmetry": 0.0, "Vzz_axis": "along c (towards a neighbouring Ba)", "isotope": "35Cl", "quadrupole_coupling_size_MHz": 1.52, "highest_NQR_line_MHz": 0.76}}}, "ground_state": {"method": "r²SCAN", "program": "dft", "energy_above_hull_meV_per_atom": 6, "magnetic_order": "none"}, "notes_on_the_results": {"notes": ["By Löwdin's projections, Cl's p orbital along the axis of Vzz holds 1.84 electrons, and the two across it 1.83 each on average. These counts move charge from anions to cations, so they compare only between sites with like neighbours, and to about 0.03 electron. In our tests an imbalance of under 0.2 electron followed the gradient poorly."]}, "run_times": {"this_property": ["r²SCAN single point with electric field gradients (6 atoms, 294 k-points): 11 s on 4 vCPUs (Intel Xeon).", "r²SCAN single point (6 atoms, 294 k-points): 9 s on 4 vCPUs (Intel Xeon).", "Together these used 80 vCPU-seconds."]}}